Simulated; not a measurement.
{"formula": "UTeO5", "space_group": "Pbcm", "property": "effective masses", "method": {"name": "r²SCAN+rVV10 without spin–orbit coupling or phonons, as the bare bands' conductivity masses, averaged over each edge's carriers at 300 K", "program": "The DFT code and BoltzTraP2 26.3.1"}, "notes": ["The layers lie in the bc plane.", "A carrier's mass is the harmonic mean over directions.", "The distance to the next band is the least at one k-point, among the states within 0.1 eV of the edge.", "Values are capped at 50 mₑ. A heavier mass is only rough, and the interpolation's noise can make it far too light.", "In reality an actinide's 5f bands are much changed by spin–orbit coupling and by correlation, which are left out, so the figures for any edge that is made of them are only a rough guide.", "Coordinates of k are in the reciprocal axes of the conventional cell.", "The remaining notes are on the crystal's structure and ground state.", "The crystal's relaxation began in space group Pca2_1 with 28 atoms in the primitive cell, and ended within 0.03 Å of the higher symmetry of space group Pbcm.", "Where empty 5f levels set the gap, that in r²SCAN+rVV10 can be far narrower than a hybrid functional's, and we haven't tested it against measurement.", "With spin–orbit coupling a gap in r²SCAN+rVV10 is usually too narrow, so it needn't be nearer the real one than the gap without."], "caution": "Some of these results are doubtful; see the notes after them.", "values": {"electron_mass_mₑ": 31, "electron_masses_by_direction_mₑ": {"along c": 11, "along b": "over 50", "along a": "over 50"}, "electron_mass_within_layers_mₑ": 21, "electron_density_of_states_mass_mₑ": 34, "effective_density_of_conduction_states_at_300_K_per_cm3": 5.1e+21, "conduction_bottom_at": "Γ", "distance_to_the_next_conduction_band_eV": 0.0, "hole_mass_mₑ": 2.3, "hole_masses_by_direction_mₑ": {"along b": 1.6, "along a": 2.7, "along c": 3.7}, "hole_mass_within_layers_mₑ": 2.2, "hole_density_of_states_mass_mₑ": 2.1, "effective_density_of_valence_states_at_300_K_per_cm3": 7.8e+19, "valence_top_at": "zone-boundary point k = (0.5, 0, 0)", "distance_to_the_next_valence_band_eV": 0.07}, "structure": {"cell": {"a": 5.278, "b": 9.28, "c": 7.945}, "sites": [["U", "4a", 0, 0, 0], ["Te", "4d", 0.376, 0.2444, 0.25], ["O", "4c", 0.2453, 0.25, 0], ["O", "4d", 0.0783, 0.1262, 0.25], ["O", "4d", 0.2203, 0.4265, 0.25], ["O", "8e", 0.2823, 0.5983, 0.5533]], "relaxed_in": "r²SCAN+rVV10", "starting_structure": "a calculated one from the Materials Project"}, "ground_state": {"method": "r²SCAN+rVV10", "program": "dft", "energy_above_hull_meV_per_atom": 0, "magnetic_order": "none"}, "notes_on_the_results": {"notes": ["The conduction band comes within 0.02 eV of its bottom at the zone-boundary point k = (0.5, 0, 0) too.", "Electrons, whose edge lies at Γ: 11.3 mₑ along c, 180 along b and 240 along a, with a harmonic mean of 30.6. Within the layers the mass runs from 11.3 mₑ along c to 180 along b, with a harmonic mean of 21.3, or 18.5 with the heavier counted as 50. Their band comes within 0.02 eV of that edge at the zone-boundary point k = (0.5, 0, 0), where the gap counts as direct. Their density-of-states mass, with all bands and valleys, is 34.5 mₑ. At the edge's own wavevector, the next band lies 0.01 eV higher. Among the states within 0.1 eV of the edge, that vertical distance falls to zero.", "HSE06 puts a band edge in another valley, so the masses may differ from these.", "The remaining notes are on the crystal's structure and ground state.", "The crystal's relaxation moved far from the starting structure."], "on_the_method": {"known_error": "We have no test on bands as narrow as its electrons', whose masses depend strongly on the functional, and whose real carriers often hop as small polarons."}}, "run_times": {"this_property": ["r²SCAN+rVV10 single point with band energies, 5 runs (28 atoms, 24 k-points): from 23 s (bands at 36 k-points) to 1.9 min (bands at 320 k-points) on 16 vCPUs (AMD EPYC), summing to 5.4 min.", "BoltzTraP2, band interpolation and Boltzmann transport (28 atoms, 17 bands, 452 irreducible k-points): 6 s on 4 vCPUs (AMD EPYC).", "Together these used 87 vCPU-minutes."]}}